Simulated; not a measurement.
{"formula": "FeCo4Pt3", "space_group": "Immm", "property": "orbital make-up of the electronic states", "method": {"name": "r²SCAN, with Löwdin's projections of the states", "program": "our DFT code", "known_error": "In our tests on 61 crystals, our DFT code and VASP agreed within 0.05 eV on a centre and 1 point on a share nine times in ten, but another choice of orbitals often changes a share by 10 to 60% of itself, and typically moves a centre by 0.1 eV, or by 0.3 for an early metal's d and 0.7 for a metal's p."}, "notes": ["Our DFT code projects the states on free atoms' orbitals, made orthogonal by Löwdin's method, and our own script averages over energy, so counts and shares are approximate.", "A shell's centre is the mean energy of the middle 80% of its filled states, over all its element's atoms, and its marks are the means around their 10% and 90% points. Its count includes its share of the bonds, so a formally empty shell has one too.", "Energies are from the Fermi level, and states are counted down to −12 eV. A shell may have gaps between its marks, so its centre is a mean and needn't be a level. Weight in a distant band can pull a mark far out, and the centre too.", "Densities of states are of both spins, and are converged to about 5%, except beside narrow peaks and in dips. Those at the Fermi level are averaged over about 0.1 eV, so beside a steep edge they take in its tail.", "The rest of the states lies in shells that aren't named, such as most elements' outer s, or in no orbital, as between the atoms. Most metals' empty p shells aren't projected on, so their neighbours' counts and shares take in part of that weight.", "These states are calculated without spin–orbit coupling, which would split Pt 5d.", "The remaining notes are on the crystal's structure and ground state.", "r²SCAN puts the magnetic metals Cr, Fe and Co too low in energy beside many of their compounds, so one that has been made can seem unstable, most of all where that element is among its competing phases.", "r²SCAN can give a metal moments that are too large, or that the real one lacks, and can choose the wrong order."], "structure": {"cell": {"a": 3.683, "b": 3.802, "c": 14.714}, "sites": [["Fe", "2a", 0, 0, 0], ["Co", "4i", 0, 0, 0.2513], ["Co", "4j", 0.5, 0, 0.3651], ["Pt", "2c", 0.5, 0.5, 0], ["Pt", "4j", 0.5, 0, 0.1301]], "relaxed_in": "r²SCAN", "starting_structure": "a calculated one from the Alexandria database"}, "values": {"filled_shells": {"Fe 3d": {"electrons_per_atom": 6.5, "centre_eV": -3.67, "lower_mark_eV": -5.9, "upper_mark_eV": -1.1}, "Co 3d": {"electrons_per_atom": 7.7, "centre_eV": -2.75, "lower_mark_eV": -5.1, "upper_mark_eV": -0.8}, "Pt 5d": {"electrons_per_atom": 9.0, "centre_eV": -3.92, "lower_mark_eV": -6.1, "upper_mark_eV": -1.3}}, "states_at_the_fermi_level_per_eV_per_atom": 0.64, "mean_states_per_eV_per_atom_in_ranges_from_the_fermi_level": {"−1.5 to 0 eV": 1.08, "−0.3 to 0 eV": 0.67, "0 to 0.3 eV": 0.64, "0 to 1.5 eV": 1.04}, "shares_at_the_fermi_level_percent": {"Co 3d": 61, "Pt 5d": 15, "Fe 3d": 10, "the rest": 14}, "states_at_the_fermi_level_per_eV_per_atom_of_its_element": {"Fe 3d": 0.53, "Co 3d": 0.78, "Pt 5d": 0.26}}, "ground_state": {"method": "r²SCAN", "program": "our DFT code", "energy_above_hull_meV_per_atom": 42, "magnetic_order": "ferromagnetic"}, "notes_on_the_results": {"notes": ["Within 1.5 eV of the Fermi level the density of states, per eV and atom and averaged over about 0.1 eV, is highest (1.97) at the lower end of that range. Within 1.5 eV of the Fermi level it is lowest (0.63) at +0.25 eV."]}, "run_times": {"this_property": ["Our DFT code, r²SCAN single point with density of states (8 atoms, 10×10×10 k-mesh, 18×18×18 k-mesh for the density of states, spin-polarised): 2.0 min on 16 vCPUs (AMD EPYC)."]}}